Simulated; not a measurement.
{"formula": "SmBiW2O9", "space_group": "Pnma", "property": "relaxed structure and ground state", "method": {"name": "SCAN", "program": "VASP 6.6.1", "in_general": "The crystal is relaxed with density functional theory in VASP, a plane-wave PAW code, using SCAN, a meta-GGA functional, with spin. DFT starts from a learned potential's guess (PET-MAD or PET-OMat) where that lies near the starting structure, and from the starting structure too where the guess goes far. A few collinear magnetic orders are tried wherever a moment survives, and the relaxation keeps the starting symmetry unless such an order lowers it. All this is at 0 K, for perfectly ordered crystals, without zero-point energy, spin–orbit coupling, a Hubbard U or long-range dispersion forces. VASP gives the energies, forces and stresses, and our own optimiser moves the atoms and the cell, with the stress corrected for the finite cutoff.", "caveats": ["Sm's empty 4f level may really lie below the conduction band, and narrow the gap.", "Holding 4f in the core can leave false steps in formation energy against La and Lu, which keep it in the valence. We haven't measured them in SCAN. A frozen 4f shell overstates the lanthanides' contraction. In our r²SCAN tests against measured cells, insulators' volumes were typically 2% too large with Pr or Nd and 1 to 2% too small with Dy to Tm, against 0.5% too large with Y, La or Lu.", "Spin–orbit coupling, which is left out, may narrow this gap. In our tests on 266 insulators with bismuth, pooled over methods from PBE and r²SCAN to hybrids and G₀W₀, it took 0.45 eV off the gap in the median, and up to 1.7.", "Our PAW files hold the 4f electrons of Sm in the core, as those of a trivalent ion, so its 4f moments and levels are left out unless a method treats that shell by name."]}, "notes": ["Sm is calculated as trivalent, with its 4f electrons held in the core, so their moment and levels are left out.", "Holding 4f in the core can leave false steps in formation energy against La and Lu, which keep it in the valence. We haven't measured them in SCAN. A frozen 4f shell overstates the lanthanides' contraction. In our r²SCAN tests against measured cells, insulators' volumes were typically 2% too large with Pr or Nd and 1 to 2% too small with Dy to Tm, against 0.5% too large with Y, La or Lu. Sm's empty 4f level may really lie below the conduction band, and narrow the gap."], "values": {"volume_Å3_per_atom": 14.08, "density_g_per_cm3": 7.9, "formation_energy_eV_per_atom": -2.46, "band_gap_eV": 3.47, "least_direct_gap_eV": 3.58, "magnetic_order_without_4f_moments": "none"}, "structure": {"cell": {"a": 32.333, "b": 5.647, "c": 4.01}, "sites": [["Sm", "4c", 0.167, 0.25, 0.2369], ["Bi", "4c", 0.0277, 0.25, 0.8024], ["W", "4c", 0.2937, 0.25, 0.3039], ["W", "4c", 0.422, 0.25, 0.8031], ["O", "4c", 0.24, 0.25, 0.2255], ["O", "4c", 0.2974, 0.25, 0.745], ["O", "4c", 0.4279, 0.25, 0.244], ["O", "8d", 0.0284, 0.5221, 0.2353], ["O", "8d", 0.1115, 0.5043, 0.2397], ["O", "8d", 0.1789, 0.0235, 0.7323]], "relaxed_in": "SCAN", "starting_structure": "a measured one from the Crystallography Open Database", "before_relaxation": {"space_group": "Pnma", "cell": {"a": 32.38, "b": 5.664, "c": 3.996}, "sites": [["Sm", "4c", 0.1665, 0.25, 0.236], ["Bi", "4c", 0.0275, 0.25, 0.7956], ["W", "4c", 0.294, 0.25, 0.3001], ["W", "4c", 0.4223, 0.25, 0.7982], ["O", "4c", 0.241, 0.25, 0.225], ["O", "4c", 0.2981, 0.25, 0.74], ["O", "4c", 0.4281, 0.25, 0.238], ["O", "8d", 0.028, 0.5203, 0.2371], ["O", "8d", 0.111, 0.5039, 0.24], ["O", "8d", 0.1787, 0.024, 0.733]]}}, "measured": ["Measured at an unlisted temperature: a = 32.380 Å, b = 5.664 Å and c = 3.996 Å (Li et al., Dalton Transactions, 2011; COD 7016237). The relaxed volume is 0.1% smaller. In the measured cell, the relaxed fractional coordinates put every atom within 0.04 Å of its measured place."], "notes_on_the_results": {"notes": ["Relaxed SmBiW₂O₉: space group Pnma, 52 atoms in the primitive cell, 14.08 Å³ per atom, 7.90 g/cm³", "Neighbours: Sm has 7 O at 2.30 to 2.42 Å [2 more O at 3.05 Å]. Bi has 6 O (2 at 2.23, 2 at 2.32 and 2 at 2.74 Å) [2 more O at 3.18 Å]. W1 has 5 O (4 at 1.76 to 1.80 and 1 at 2.24 Å) [WO₅ trigonal bipyramid]. W2 has 6 O (3 at 1.78, 2 at 2.07 and 1 at 2.25 Å) [WO₆ octahedron, uneven bonds, angles 77 to 103°]. O1 and O5 have 1 W at 1.76 to 1.78 Å and 1 Sm at 2.30 to 2.36 Å. O2 and O3 have 2 W (1 at 1.77 to 1.78 and 1 at 2.24 to 2.25 Å) (169 to 173° apart). O4 has 1 W at 2.07 Å and 3 Bi (1 at 2.23, 1 at 2.32 and 1 at 2.74 Å). O6 has 1 W at 1.80 Å and 2 Sm at 2.39 and 2.42 Å. The shortest Bi–W distance is 3.44 Å, Sm–W 3.55 Å and Bi–Bi 3.70 Å.", "DFT ends in this structure both from the starting structure and from a learned potential's guess.", "Formation energy: −2.460 eV per atom, from rhombohedral Sm (space group R-3m), rhombohedral Bi (space group R-3m), bcc W (space group Im-3m) and O₂ molecules.", "Magnetism: no moments survive from a start with parallel spins. Sm's 4f moment is left out, since its 4f electrons are held in the core.", "Band gap (SCAN): 3.47 eV, indirect, from a point near k = (0.32, 0.37, 0.5) to a point near k = (0.15, 0, 0.41). The least direct gap is 3.58 eV, at a point near k = (0, 0, 0.44). Spin–orbit coupling, which is left out, may narrow this gap. In our tests on 266 insulators with bismuth, pooled over methods from PBE and r²SCAN to hybrids and G₀W₀, it took 0.45 eV off the gap in the median, and up to 1.7. Here k is in the reciprocal axes of the conventional cell."]}, "run_times": {"this_calculation": ["The learned potential PET-OMat, first guess at the structure, which DFT may not use (52 atoms): 18 s on 4 vCPUs (AMD EPYC).", "VASP, SCAN single point, 3 runs (52 atoms): from 24 min to 81 min (both of those: 18 k-points, spin-polarised, light settings) on 16 vCPUs, summing to 2.2 h.", "The learned potential PET-OMat, finite-difference Hessian to precondition DFT's relaxation, 2 runs (52 atoms): 15 to 22 s each on 4 vCPUs (AMD EPYC).", "VASP, SCAN relaxation, 2 runs (52 atoms): 62 min (12 k-points, 10 steps) and 3.5 h (18 k-points, 18 steps) on 16 vCPUs (Intel Xeon).", "VASP, SCAN single point with band energies (52 atoms, 20 k-points, bands at 90 k-points): 3.0 h on 16 vCPUs (AMD EPYC).", "Together these used 156 vCPU-hours."]}}